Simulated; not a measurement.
{"formula": "Ti6O11", "space_group": "P-1", "property": "electric field gradients and quadrupole couplings", "method": {"name": "r²SCAN+U (U = 1.4 eV on Ti)", "program": "dft", "known_error": "In our tests on 74 crystals, none a known magnet or with a U, 83 quadrupole couplings lay typically 10% from the measured ones, but small ones can be far off, and in four salts with nearly degenerate d orbitals Fe's Mössbauer splittings were mostly 1.6 to 3 times too large."}, "notes": ["The gradients are for atoms at rest. Vzz is the tensor's principal value of largest size. A coupling is the size of eQVzz/h, for the isotope's tabulated quadrupole moment Q (Stone, IAEA, INDC(NDS)-0833, 2021). A site's number counts its element's sites in the structure's order.", "The gradients are those of the magnetic state, whose order, uneven filling of the orbitals or slight distortion can give a site a gradient or an asymmetry that the structure's symmetry forbids. Where it makes a site's atoms differ, the largest is given. An NQR line leaves out the hyperfine field of that order, which would split it.", "The remaining notes are on the crystal's structure and ground state.", "r²SCAN+U can choose the wrong magnetic order, or give one to a crystal that really has none.", "A U can give moments to a compound with one d electron that really has none, as it does the metal SrVO₃, and VO₂, whose ions really pair."], "caution": "Some of these results are doubtful; see the notes after them.", "values": {"sites": {"Ti1": {"Vzz_1e21_V_per_m2": 3.89, "asymmetry": 0.65, "Vzz_axis": "at 28° to its shortest bond (to O)", "isotope": "49Ti", "quadrupole_coupling_size_MHz": 23.3, "highest_NQR_line_MHz": 4.76}, "Ti2": {"Vzz_1e21_V_per_m2": -1.69, "asymmetry": 0.89, "Vzz_axis": "at 31° to its shortest bond (to O)", "isotope": "49Ti", "quadrupole_coupling_size_MHz": 10.1, "highest_NQR_line_MHz": 1.98}, "Ti3": {"Vzz_1e21_V_per_m2": 1.22, "asymmetry": 0.29, "Vzz_axis": "at 17° to its shortest bond (to O)", "isotope": "49Ti", "quadrupole_coupling_size_MHz": 7.29, "highest_NQR_line_MHz": 1.55}, "Ti4": {"Vzz_1e21_V_per_m2": 5.35, "asymmetry": 0.27, "Vzz_axis": "towards a neighbouring O", "isotope": "49Ti", "quadrupole_coupling_size_MHz": 31.9, "highest_NQR_line_MHz": 6.79}, "Ti5": {"Vzz_1e21_V_per_m2": 2.28, "asymmetry": 0.76, "Vzz_axis": "at 59° to its shortest bond (to O)", "isotope": "49Ti", "quadrupole_coupling_size_MHz": 13.6, "highest_NQR_line_MHz": 2.75}, "Ti6": {"Vzz_1e21_V_per_m2": 1.73, "asymmetry": 0.74, "Vzz_axis": "at 31° to its shortest bond (to O)", "isotope": "49Ti", "quadrupole_coupling_size_MHz": 10.3, "highest_NQR_line_MHz": 2.08}, "O1": {"Vzz_1e21_V_per_m2": 2.75, "asymmetry": 0.86, "isotope": "17O", "quadrupole_coupling_size_MHz": 1.7, "highest_NQR_line_MHz": 0.461}, "O2": {"Vzz_1e21_V_per_m2": -2.59, "asymmetry": 0.81, "isotope": "17O", "quadrupole_coupling_size_MHz": 1.6, "highest_NQR_line_MHz": 0.437}, "O3": {"Vzz_1e21_V_per_m2": -2.37, "asymmetry": 0.42, "isotope": "17O", "quadrupole_coupling_size_MHz": 1.47, "highest_NQR_line_MHz": 0.426}, "O4": {"Vzz_1e21_V_per_m2": -3.04, "asymmetry": 0.43, "isotope": "17O", "quadrupole_coupling_size_MHz": 1.88, "highest_NQR_line_MHz": 0.547}, "O5": {"Vzz_1e21_V_per_m2": -2.91, "asymmetry": 0.18, "isotope": "17O", "quadrupole_coupling_size_MHz": 1.8, "highest_NQR_line_MHz": 0.538}, "O6": {"Vzz_1e21_V_per_m2": -2.28, "asymmetry": 0.85, "isotope": "17O", "quadrupole_coupling_size_MHz": 1.41, "highest_NQR_line_MHz": 0.383}, "O7": {"Vzz_1e21_V_per_m2": -2.72, "asymmetry": 0.2, "isotope": "17O", "quadrupole_coupling_size_MHz": 1.68, "highest_NQR_line_MHz": 0.501}, "O8": {"Vzz_1e21_V_per_m2": -2.2, "asymmetry": 0.74, "isotope": "17O", "quadrupole_coupling_size_MHz": 1.36, "highest_NQR_line_MHz": 0.377}, "O9": {"Vzz_1e21_V_per_m2": -2.82, "asymmetry": 0.75, "isotope": "17O", "quadrupole_coupling_size_MHz": 1.75, "highest_NQR_line_MHz": 0.481}, "O10": {"Vzz_1e21_V_per_m2": -3.09, "asymmetry": 0.49, "isotope": "17O", "quadrupole_coupling_size_MHz": 1.91, "highest_NQR_line_MHz": 0.551}, "O11": {"Vzz_1e21_V_per_m2": -2.42, "asymmetry": 0.55, "isotope": "17O", "quadrupole_coupling_size_MHz": 1.5, "highest_NQR_line_MHz": 0.427}}}, "structure": {"cell": {"a": 5.602, "b": 7.152, "c": 9.72, "alpha": 89.72, "beta": 79.41, "gamma": 71.28}, "sites": [["Ti", "2i", 0.1783, 0.3033, 0.0684], ["Ti", "2i", 0.1863, 0.801, 0.0638], ["Ti", "2i", 0.2269, 0.3659, 0.4175], ["Ti", "2i", 0.2213, 0.8651, 0.4183], ["Ti", "2i", 0.3095, 0.4317, 0.7593], ["Ti", "2i", 0.3164, 0.9355, 0.7552], ["O", "2i", 0.0038, 0.6035, 0.1074], ["O", "2i", 0.0519, 0.9269, 0.2433], ["O", "2i", 0.1023, 0.1465, 0.473], ["O", "2i", 0.1218, 0.484, 0.6128], ["O", "2i", 0.1908, 0.6999, 0.856], ["O", "2i", 0.2156, 0.0331, 0.9645], ["O", "2i", 0.3486, 0.2357, 0.2197], ["O", "2i", 0.369, 0.5774, 0.3467], ["O", "2i", 0.4014, 0.8032, 0.5775], ["O", "2i", 0.4337, 0.1445, 0.7043], ["O", "2i", 0.4814, 0.328, 0.9302]], "relaxed_in": "r²SCAN+U (U = 1.4 eV on Ti)", "starting_structure": "a measured one from the Crystallography Open Database"}, "ground_state": {"method": "r²SCAN+U", "program": "dft", "energy_above_hull_meV_per_atom": 2, "magnetic_order": "antiferromagnetic", "kind_of_order_is_decided_in_this_method": false}, "notes_on_the_results": {"notes": ["Where the asymmetry is near 1, Vzz's sign and axis say little.", "The remaining notes are on the crystal's structure and ground state.", "The magnetic order is undecided, since the lowest states are too close to rank with confidence.", "The electrons with a U may settle in several states, and this is the lowest that a search found in this cell."]}, "run_times": {"this_property": ["r²SCAN+U single point with electric field gradients (68 atoms, 72 k-points, spin-polarised): 7.8 min on 16 vCPUs (AMD EPYC)."]}}